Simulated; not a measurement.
{"formula": "BaPd2Si2", "space_group": "Cmcm", "property": "phonon-limited electrical resistivity", "method": {"name": "Harmonic phonons and their coupling to the electrons by linear response in r²SCAN, without spin–orbit coupling, and then the Boltzmann equation, whose result our own script scales to the converged plasma energy", "program": "dft", "known_error": "In our tests it gave 0.35 to 1.6 times the measured resistivities of 37 compounds, and typically 0.85 times."}, "notes": ["The mesh of phonons stands for a supercell 11 Å wide. The electrons' smearing of 0.4 eV, with which the phonons were calculated, can hide a weak charge-density wave. For the sums over the Fermi surface, the phonons and their coupling were interpolated onto a much denser mesh.", "The resistivity that is given without an axis is the inverse of the conductivity's mean over directions, the mean free path is a mean too, and the plasma energy a root mean square.", "In our tests on 20 superconductors, λ in r²SCAN was typically 1.5 times the value inferred from experiment."], "caution": "Some of these results are doubtful; see the notes after them.", "structure": {"cell": {"a": 6.993, "b": 5.623, "c": 11.488}, "sites": [["Ba", "4c", 0, 0.2072, 0.25], ["Pd", "8e", 0.2028, 0, 0], ["Si", "8f", 0, 0.3163, 0.5676]], "relaxed_in": "r²SCAN", "starting_structure": "a calculated one, made by putting other elements into a structure from the Materials Project or the Crystallography Open Database and relaxing it with the learned potential PET-OMat"}, "values": {"resistivity_300K_microohm_cm": 30, "resistivity_by_axis_300K_microohm_cm": {"a": 32, "b": 28, "c": 31}, "resistivity_rise_300K_percent_per_K": 0.36, "resistivity_77K_microohm_cm": 5.0, "resistivity_of_8nm_wire_along_best_of_three_axes_300K_microohm_cm": 42, "current_weighted_mean_free_path_300K_nm": 9.2, "drude_lifetime_300K_fs": 14, "electronic_thermal_conductivity_by_wiedemann_franz_300K_W_per_m_K": 24, "plasma_energy_eV": 3.4, "plasma_energy_by_axis_eV": {"a": 3.0, "b": 3.8, "c": 3.4}, "root_mean_square_fermi_speed_1e6_m_per_s": 0.63, "states_of_both_spins_at_fermi_level_per_eV_per_atom": 0.26, "electron_phonon_coupling_lambda": 0.28, "transport_electron_phonon_coupling": 0.31, "phonon_energy_below_which_half_of_the_transport_coupling_lies_meV": 15, "phonon_energy_below_which_half_of_the_resistivity_at_77K_lies_meV": 11}, "ground_state": {"method": "r²SCAN", "program": "dft", "energy_above_hull_meV_per_atom": 22, "magnetic_order": "none"}, "notes_on_the_results": {"notes": ["In μΩ cm, the resistivity is 1207 times the transport coupling, λ_tr, over the square of the plasma energy in eV, times 0.95 for how fully 300 K excites the phonons, and times 1.00 for the rest: the current favours the states that scatter least, and the bands change within kT of the Fermi level. The rise with temperature and the value at 77 K are by Ziman's formula, which at 77 K lay 10 to 80% above the full Boltzmann equation in our tests.", "The wire is a square one along b, the best of three directions at right angles, whose walls scatter every electron diffusely. Wires in other directions may differ: in our two tests on cubic metals, they gave up to 7% more in NiAl, and about twice as much in ReO₃.", "The mean free path isn't scaled to the converged plasma energy, and its convergence with the mesh for the Fermi surface wasn't checked. With an eighth of the points on the mesh for the Fermi surface, the resistivity comes out 2% lower, and changes by up to 3% along single directions, and the wire's differs by 1%. The full mesh's density of states is within 3% of the converged one. The phonons' own mesh wasn't refined. The phonons were calculated directly at none of the wavevectors that would double the primitive cell, so an instability there could be missed.", "The remaining notes are on the crystal's structure and ground state.", "The crystal lies 22 meV per atom above another structure of this formula, one built by analogy with a form of BaPt₂Si₂, in space group C2/c."]}, "run_times": {"this_property": ["r²SCAN single point, 2 runs (10 atoms): 12 s (48 k-points) and 37 s (432 k-points) on 4 vCPUs (Intel Xeon).", "r²SCAN relaxation (10 atoms, 216 k-points, 2 steps): 16 s on 16 vCPUs (Intel Xeon).", "r²SCAN DFPT electron–phonon coupling with its ground state, Boltzmann resistivity and Eliashberg equations (10 atoms, 243 k-points, 9-point q-mesh, 4,608-point fine k- and q-mesh): 17 min on 60 vCPUs (Intel Xeon).", "Together these used 17 vCPU-hours."]}}